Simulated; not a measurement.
{"formula": "LaNiRh2", "space_group": "R-3m", "property": "electric field gradients and quadrupole couplings", "method": {"name": "r²SCAN", "program": "dft", "known_error": "In our tests on 74 crystals, 83 quadrupole couplings of various elements lay typically 10% from the measured ones, and within 25% four times in five, though small ones can be far off."}, "caution": "Some of these results are doubtful; see the notes after them.", "structure": {"cell": {"a": 5.333, "c": 24.935}, "sites": [["La", "3a", 0, 0, 0], ["La", "6c", 0, 0, 0.1393], ["Ni", "3b", 0, 0, 0.5], ["Ni", "6c", 0, 0, 0.3329], ["Rh", "18h", 0.1663, 0.8337, 0.4134]], "relaxed_in": "r²SCAN", "starting_structure": "a calculated one from the Open Quantum Materials Database"}, "values": {"sites": null}, "ground_state": {"method": "r²SCAN", "program": "dft", "energy_above_hull_meV_per_atom": 35, "magnetic_order": "none"}, "notes_on_the_results": {"notes": ["The gradients are for atoms at rest. Vzz is the tensor's principal value of largest size, in 10²¹ V/m², and η its asymmetry. C_Q is the size of eQVzz/h, for ¹³⁹La, which has spin 7/2 and Q = +206 mb (Stone, IAEA, INDC(NDS)-0833, 2021). A site's number counts its element's sites in the structure's order. None is given as a value, since a gradient at La didn't settle.", "At La1, Vzz = +15.4 along c and η = 0, so ¹³⁹La has C_Q = 76.7 MHz and its highest NQR line at 16.4 MHz.", "The gradient at La2 didn't settle, since its Vzz of about +0.14 changes by 0.04 on a coarser mesh of k-points.", "Vzz at other sites: Ni1 −2.14, Ni2 +1.63, Rh −7.58.", "At another element's site that isn't called unsure, a coarser mesh of k-points may change the gradient by up to a quarter, or by 0.04 × 10²¹ V/m² where it is small."]}, "run_times": {"this_property": ["r²SCAN single point with electric field gradients (12 atoms, 864 k-points): 11 s on 16 vCPUs (AMD EPYC).", "r²SCAN single point with electric field gradients (12 atoms, 500 k-points): 46 s on 4 vCPUs (Intel Xeon).", "Together these used 6.0 vCPU-minutes."]}}